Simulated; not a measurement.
{"formula": "BaCa2PbI8", "space_group": "P2/m", "property": "orbital make-up of the electronic states", "method": {"name": "r²SCAN+rVV10, with Löwdin's projections of the states", "program": "our DFT code", "known_error": "In our tests on 61 crystals, our DFT code and VASP agreed within 0.05 eV on a centre and 1 point on a share nine times in ten, but another choice of orbitals often changes a share by 10 to 60% of itself, and typically moves a centre by 0.1 eV, or by 0.3 for an early metal's d and 0.7 for a metal's p."}, "notes": ["Our DFT code projects the states on free atoms' orbitals, made orthogonal by Löwdin's method, and our own script averages over energy, so counts and shares are approximate.", "A shell's centre is the mean energy of the middle 80% of its filled states, over all its element's atoms, and its marks are the means around their 10% and 90% points. Its count includes its share of the bonds, so a formally empty shell has one too.", "Energies are from the valence-band top, and states are counted down to −17 eV. A shell may have gaps between its marks, so its centre is a mean and needn't be a level. Weight in a distant band can pull a mark far out, and the centre too.", "The shares of the highest filled and the lowest empty state are means over any states that are degenerate with them. Those within 0.3 eV can differ, since a flatter band nearby can outweigh that state.", "The rest of the states lies in shells that aren't named, such as most elements' outer s, or in no orbital, as between the atoms. Most metals' empty p shells aren't projected on, so their neighbours' counts and shares take in part of that weight.", "The empty d shells of Ba and Ca are projected on for the shares, and not for the counts.", "The d shells of Ba and Ca are wide enough to take in part of the neighbours' states, so their weight in the filled states can be too high.", "These states are calculated without spin–orbit coupling, which would split Ba 5p, I 5p and Pb 6p.", "The remaining notes are on the crystal's structure and ground state.", "Without spin–orbit coupling, the gap in r²SCAN+rVV10 of a halide of Tl or Pb is typically about 10% too narrow.", "With spin–orbit coupling a gap in r²SCAN+rVV10 is usually too narrow, so it needn't be nearer the real one than the gap without."], "structure": {"cell": {"a": 7.257, "b": 9.453, "c": 7.728, "beta": 90.05}, "sites": [["Ba", "1a", 0, 0, 0], ["Ca", "2l", 0.5, 0.2557, 0.5], ["Pb", "1b", 0, 0.5, 0], ["I", "2m", 0.2624, 0, 0.6341], ["I", "2n", 0.2513, 0.5, 0.6489], ["I", "4o", 0.2668, 0.2636, 0.1602]], "relaxed_in": "r²SCAN+rVV10", "starting_structure": "a calculated one from the Alexandria database"}, "values": {"filled_shells": {"Ba 5p": {"electrons_per_atom": 6.0, "centre_eV": -12.28, "lower_mark_eV": -12.6, "upper_mark_eV": -11.2}, "Pb 6s": {"electrons_per_atom": 2.0, "centre_eV": -6.83, "lower_mark_eV": -8.5, "upper_mark_eV": -1.5}, "Pb 6p": {"electrons_per_atom": 1.5, "centre_eV": null, "lower_mark_eV": null, "upper_mark_eV": -1.6}, "I 5p": {"electrons_per_atom": 5.6, "centre_eV": -1.31, "lower_mark_eV": -2.4, "upper_mark_eV": -0.4}}, "shares_within_0.3_eV_of_the_valence_band_top_percent": {"I 5p": 92, "Pb 6s": 5, "Ba 5d": 1, "Ca 3d": 1, "the rest": 1}, "shares_within_0.3_eV_of_the_conduction_band_bottom_percent": {"Pb 6p": 57, "Ca 3d": 17, "I 5p": 11, "Ba 5d": 1, "the rest": 14}, "shares_of_the_highest_filled_state_percent": {"I 5p": 91, "Pb 6s": 9, "the rest": 1}, "shares_of_the_lowest_empty_state_percent": {"Pb 6p": 60, "Ca 3d": 18, "I 5p": 8, "the rest": 14}}, "ground_state": {"method": "r²SCAN+rVV10", "program": "our DFT code", "energy_above_hull_meV_per_atom": 65, "magnetic_order": "none"}, "notes_on_the_results": {"notes": ["Part of Pb 6p lies far down, among the s bands, which pull its lower mark down to −11.4 eV, and can pull its centre too, which comes out at −3.25 eV, so neither is given as a value.", "The highest energy at which Ba 5p holds most of the states is −12.43 eV, and the next band begins 0.45 eV above that."]}, "run_times": {"this_property": ["Our DFT code, r²SCAN+rVV10 single point with density of states, 2 runs (12 atoms, 48 k-points, 336-point k-mesh for the density of states): 76 to 79 s each on 16 vCPUs (Intel Xeon).", "Of these, the runs added for the analysis of the shells (methods run: r²SCAN+rVV10) used 20 vCPU-minutes.", "Of these, the runs added for the analysis of the band edges (methods run: r²SCAN+rVV10) used 21 vCPU-minutes.", "A calculation may also rest on runs that weren't added for it."]}}